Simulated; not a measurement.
{"formula": "Nd2MgIrO6", "space_group": "P2_1/c", "property": "band gap", "method": {"name": "HSE06, without phonons or spin–orbit coupling", "program": "our DFT code", "known_error": "In our one test on a magnet of a 4d or 5d metal HSE06's gap was about 2 eV wider than the measured one, and in 44 magnetic insulators of 3d metals it missed by 0.7 eV on average."}, "notes": ["Whether the gap is direct is judged in the zone of the magnetic cell, which is twice as large as the crystal's primitive cell and folds its bands.", "Real 4f levels can lie within the gap, and absorb light below it.", "Spin–orbit coupling, which is left out, may change this gap.", "An atomic sphere holds only a third to three quarters of a 4d or 5d ion's spin.", "The remaining notes are on the crystal's structure and ground state.", "Nd is calculated as trivalent, with its 4f electrons held in the core, so their moment and levels are left out. Its PAW file is pslibrary's, regenerated with an added f projector that was set by agreement with VASP.", "The ground state's values with spin–orbit coupling are our DFT code's without it, plus the changes that VASP finds in r²SCAN, since our DFT code can't add it with our PAW files that hold 4f electrons in the core.", "The magnetic orders were compared without spin–orbit coupling, which is strong on Ir, and can change which is lowest.", "r²SCAN can choose the wrong magnetic order, or give one to a crystal that really has none."], "caution": "Some of these results are doubtful; see the notes after them.", "structure": {"cell": {"a": 5.465, "b": 5.721, "c": 9.516, "beta": 125.29}, "sites": [["Nd", "4e", 0.2665, 0.0611, 0.7483], ["Mg", "2a", 0, 0, 0], ["Ir", "2d", 0.5, 0, 0.5], ["O", "4e", 0.1592, 0.0251, 0.2527], ["O", "4e", 0.2504, 0.7052, 0.0511], ["O", "4e", 0.3548, 0.2088, 0.0485]], "relaxed_in": "r²SCAN", "starting_structure": "a calculated one from the Materials Project"}, "values": {"band_gap_eV": 1.52, "gap_type": "indirect, but nearly direct", "least_direct_gap_eV": 1.53, "band_gap_with_spin_orbit_eV": null, "sizes_of_the_largest_moments_within_atomic_spheres_μB": {"Ir": 0.51}}, "ground_state": {"method": "r²SCAN", "program": "our DFT code", "energy_above_hull_meV_per_atom": 0, "band_gap_eV": 0.29, "band_gap_with_spin_orbit_eV": 0.38, "magnetic_order_without_4f_moments": "antiferromagnetic", "kind_of_order_is_decided_in_this_method": false}, "notes_on_the_results": {"notes": ["HSE06 can hold up moments and open a false gap in a compound of a 4d or 5d metal that is really a metal, as many ruthenates and molybdates are.", "HSE06 with spin–orbit coupling isn't set up here for magnets. The change that the coupling makes in VASP's r²SCAN would leave a gap of 1.61 eV, but what it does to this partly filled shell there needn't hold in HSE06.", "The remaining notes are on the crystal's structure and ground state.", "The magnetic order is undecided, since the lowest states are too close to rank with confidence.", "The gap depends on the order: in r²SCAN and on the same k-points, another state, with a net moment of 1.0 μB per formula unit, has a gap that is 0.16 eV narrower.", "The ground state's band edges weren't searched for again with spin–orbit coupling, so its gap with that may be too wide.", "Spin–orbit coupling takes the ground state's largest spin moment from 0.45 to 0.27 μB, as VASP has it in r²SCAN."]}, "run_times": {"this_property": ["Our DFT code, HSE06 single point with band energies, 2 runs (40 atoms, 18 k-points, spin-polarised): 14 min (bands at 5 k-points) and 20 min (bands at 8 k-points) on 32 vCPUs (AMD EPYC)."]}}